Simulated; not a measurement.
{"step": "ZrCp2Cl* + Al(CH3)3Cl* → Zr(CH3)Cp2Cl* + Al(CH3)2Cl*", "abbreviations": {"Cp": "cyclopentadienyl, C5H5"}, "face": "D0₂₃-ZrAl₃(110)", "about": "Part of a network of reactions for the thermal atomic layer deposition of ZrAl3 on itself. The slab was cut from the crystal at rev-vdW-DF2's lattice (a = 4.007, c = 17.296 Å), and is 8.6 Å thick, with its lowest 57% of atoms held and Al outermost. In rev-vdW-DF2 it had the lowest surface energy of 26 endings of 5 low-index faces that aren't polar, each in its smallest cell, at chemical potentials midway between those of the film's equilibria with its two neighbouring solids. In rev-vdW-DF2's tests of this slab with Cl, CO and an adatom, a finer k-mesh than the energies' moved an energy of adsorption by up to 0.03 eV (1.9%), a wider cell (where the site was the same) by 0.01 eV (0.7%), and more held layers by 0.05 eV (3.6%), where the percentages are of those energies' mean size. The film is taken to be this form of the crystal, though it may grow in another, or be amorphous.", "method": "Plane-wave PAW DFT in our DFT code. rev-vdW-DF2 made the structures and vibrations, from starts that learned potentials proposed, and r²SCAN+rVV10, optB88-vdW and RPBE are single points on those structures. optB88-vdW is close kin to rev-vdW-DF2, so their agreement shows little, and RPBE has no dispersion, so it binds large fragments too weakly. A star marks what is adsorbed. Each fragment is alone in its cell on a clean face, where a film that grows is crowded and rough. Energies are electronic, with no zero-point energy unless they say so. The slab is Al110Zr30, with its lowest 80 atoms held, in a cell of 2.45 nm² by 30 Å, with a dipole correction. Its k-mesh is 2×2 shifted for structures and 2×2 shifted for energies, which are extrapolated from a Gaussian smearing of 0.2 eV. Each energy had a search for lower electronic states. rev-vdW-DF2's also tested for a magnet, and the other methods have spin only where it found one. Wavenumbers are with the slab held still, so by the reduced mass the stretch of a bond to one of its atoms is too low, by up to about half where that atom is much the lighter. Reactants and products are each at their lowest found, and apart, from runs that aren't among those timed here. For a metal complex that any cycle doses, a whole silane, H2, O2, O3 and N2O, that is only among the forms in which it lands from the gas. Atoms count as bonded within 1.22 times the sum of their covalent radii plus 0.1 Å, and hollows of different stacking aren't told apart.", "search": "The learned potential PET-MAD began 36 scans and 80 guesses with the bonds half made, and refined the lowest. Another learned potential climbed from 32 copies of the lowest tops. DFT tried 1 of the lowest paths, and a lower one may exist. Moves between sites and conformers are taken to be faster than the step. One calculator jumped between all these structures, which is the likely cause of any warning on its trajectory's energy.", "known_errors": ["Against 15 barriers of small molecules on Ru, Rh, Ir and NiAl, derived from measurements (three are those of functionals that match molecular beams, one of them RPBE), the mean absolute error was 0.41 eV (46% of the mean size) in rev-vdW-DF2, 0.50 (55%) in r²SCAN+rVV10, 0.35 (39%) in optB88-vdW and 0.16 (18%) in RPBE. On average rev-vdW-DF2 put the 7 from the gas 0.56 eV (77%) too low, the 5 splittings on the surface 0.29 eV (31%) too low and the 3 recombinations 0.28 eV (22%) too high. In rev-vdW-DF2, 29 differences between them of over 0.2 eV (0.87 on average) were 58% off, and 86% had the right sign. So rev-vdW-DF2 missed our pass mark (0.2 eV and 25%, with differences under 50% off and 85% right in sign). RPBE met it. Trends between faces are barely tested. No measured case had a halogen, a precursor or a large ligand, or was on Mo or a silicide.", "In all 26 whole reactions that were checked against tabulated enthalpies (of metal halides, carbonyls and RuO₄), all four methods put the way from the gaseous precursor to the film too far uphill, by a mean 1.6 to 1.9 eV a molecule (47% to 57% of the mean size). Their spread doesn't show this error, and how it's shared among the steps is unknown.", "A random 162 steps were searched again on PET-MAD alone, about three times as hard and from another seed. In rev-vdW-DF2 its top was over 0.1 eV lower (about 14% of a typical barrier) in 24, and that much higher in 11. Only 10 of the lower ones were converged saddles that lead to the products, and those were at most 0.5 eV lower.", "As a test of the program alone, VASP made r²SCAN+rVV10 single points on the same structures for 1099 steps of smaller fragments without spin. Its barriers differed from our DFT code's by a mean 0.004 eV (0.6% of their mean size), and by at most 0.03."], "outcome": "On the lowest proposed path DFT couldn't converge this step's saddle, so the barrier is only an estimate, which may be too high or too low. The top is no stationary point: DFT relaxed it with its reacting coordinates held where PET-MAD's path was highest, and with springs on any other bond within the adsorbate that was about to part. Its distances from the slab were held too, as a first relaxation slid away from that point or was otherwise unsound. ", "reaction_energy_eV": {"rev-vdW-DF2": -0.05, "r²SCAN+rVV10": -0.2, "optB88-vdW": 0.04, "RPBE": -0.03, "range": "0.24 eV, of values near zero (0.24 eV without RPBE)", "signs": "differ"}, "in_rev-vdW-DF2": {"apart": {"ZrCp2Cl*": "Zr to 1 Al; Cl to 1 Al", "Al(CH3)3Cl*": "C to 1 Al; Cl to 1 Al", "Al(CH3)2Cl*": "Al to 3 Al and 1 Zr; C to 1 Al; Cl to 1 Al", "Zr(CH3)Cp2Cl*": "Cl to 1 Al"}, "at_the_top": {"bonds_to_the_slab_Å": {"Cl22–Al(s)": [2.41], "Cl36–Al(s)": [2.48]}, "own_bonds_Å": {"Zr1–C2": 2.53, "Zr1–C4": 2.51, "C2–C4": 1.42, "Zr1–C6": 2.5, "C4–C6": 1.42, "Zr1–C8": 2.5, "C6–C8": 1.42, "Zr1–C10": 2.51, "C2–C10": 1.42, "C8–C10": 1.42, "Zr1–C12": 2.51, "Zr1–C14": 2.53, "C12–C14": 1.42, "Zr1–C16": 2.52, "C14–C16": 1.42, "Zr1–C18": 2.5, "C16–C18": 1.42, "Zr1–C20": 2.5, "C12–C20": 1.43, "C18–C20": 1.42, "Zr1–Cl22": 2.54, "Zr1–C24": 2.29, "Al23–C28": 1.95, "Al23–C32": 1.95, "Al23–Cl36": 2.23}, "bader_charge_e": -0.42, "bader_charges_e": {"Zr1": 1.98, "C2": -0.12, "C4": -0.17, "C6": -0.16, "C8": -0.14, "C10": -0.16, "C12": -0.16, "C14": -0.12, "C16": -0.14, "C18": -0.15, "C20": -0.15, "Cl22": -0.78, "Al23": 2.21, "C24": -0.46, "C28": -0.76, "C32": -0.73, "Cl36": -0.9}, "work_function_eV": {"clean": 4.21, "with_it": 3.26}, "largest_move_of_a_slab_atom_Å": 0.11, "wavenumbers_cm-1": "124i 18 25 28 29 34 41 41 49 55 66 68 83 84 105 122 127 144 152 164 172 176 186 217 230 262 276 278 301 309 325 351 355 441 557 573 594 602 605 605 609 609 667 698 716 723 784 793 794 799 808 820 829 832 832 835 881 891 892 911 1001 1004 1007 1009 1043 1049 1051 1056 1058 1120 1121 1164 1184 1245 1250 1353 1357 1359 1364 1379 1386 1393 1394 1399 1403 1421 1425 1426 1429 2911 2912 2934 2984 2994 2999 3004 3015 3020 3063 3107 3128 3133 3134 3145 3146 3153 3157 3162"}}, "notes": ["Whatever has over nine atoms other than H is in a wider cell than the rest. Each energy is taken against its own cell's clean slab."], "notes_on_the_results": {"doubts": ["The minimum just before the top, with the reactants side by side, lies 0.12 eV below them apart, so the barrier from there is that much higher."]}, "run_times": ["a search for a fragment's poses with the learned potential PET-MAD (162 atoms): 1,431 s on 16 vCPUs (Intel Xeon).", "a search for a step's saddles with the learned potential PET-MAD (176 atoms): 8,347 s on 16 vCPUs (AMD EPYC).", "rev-vdW-DF2 search for a saddle and its ends in our DFT code, with the learned potential PET-MAD choosing the steps (176 atoms): 6,677 s on 16 vCPUs (AMD EPYC).", "rev-vdW-DF2 relaxation of a slab in our DFT code (140 atoms): 65 s on 16 vCPUs (AMD EPYC).", "rev-vdW-DF2 single point on a slab in our DFT code, with a search for lower electronic states, 3 runs (140 to 176 atoms): 97 to 931 s each on 16 vCPUs (Intel Xeon).", "r²SCAN+rVV10 single point on a slab in our DFT code, with a search for lower electronic states, 2 runs (140 to 176 atoms): 175 to 333 s each on 16 vCPUs (AMD EPYC, Intel Xeon).", "optB88-vdW single point on a slab in our DFT code, with a search for lower electronic states, 2 runs (140 to 176 atoms): 56 to 79 s each on 16 vCPUs (AMD EPYC).", "RPBE single point on a slab in our DFT code, with a search for lower electronic states, 2 runs (140 to 176 atoms): 41 to 75 s each on 16 vCPUs (AMD EPYC).", "searches for saddles and their ends with a learned potential, and not DFT (176 atoms): 42 s on one shared H100.", "rev-vdW-DF2 relaxation of a held top in our DFT code, with the learned potential PET-MAD choosing the steps (176 atoms): 452 s on 16 vCPUs (Intel Xeon).", "rev-vdW-DF2 force constants of an adsorbate by finite differences in our DFT code, 6 runs (176 atoms): 1,507 to 1,854 s each on 16 vCPUs (AMD EPYC, Intel Xeon)."]}